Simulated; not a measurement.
{"formula": "La4ZnGe3", "space_group": "Pmm2", "property": "electric field gradients and quadrupole couplings", "method": {"name": "r²SCAN", "program": "dft", "known_error": "These runs use the DFT code's usual PAW data, as the ground state did."}, "notes": ["The gradients are for atoms at rest. Vzz is the tensor's principal value of largest size. A coupling is the size of eQVzz/h, for the isotope's tabulated quadrupole moment Q (Stone, IAEA, INDC(NDS)-0833, 2021). A site's number counts its element's sites in the structure's order.", "The gradients are those of the magnetic state, whose order, uneven filling of the orbitals or slight distortion can give a site a gradient or an asymmetry that the structure's symmetry forbids. Where it makes a site's atoms differ, the largest is given. An NQR line leaves out the hyperfine field of that order, which would split it.", "The remaining notes are on the crystal's structure and ground state.", "r²SCAN can give a metal moments that are too large, or that the real one lacks, and can choose the wrong order."], "caution": "Some of these results are doubtful; see the notes after them.", "structure": {"cell": {"a": 4.183, "b": 4.522, "c": 11.555}, "sites": [["La", "1a", 0, 0, 0], ["La", "1b", 0, 0.5, 0.496], ["La", "1c", 0.5, 0, 0.2806], ["La", "1d", 0.5, 0.5, 0.7816], ["Zn", "1a", 0, 0, 0.7048], ["Ge", "1b", 0, 0.5, 0.2135], ["Ge", "1c", 0.5, 0, 0.5679], ["Ge", "1d", 0.5, 0.5, 0.067]], "relaxed_in": "r²SCAN", "starting_structure": "a calculated one from the Alexandria database"}, "values": {"sites": {"La1": {"Vzz_1e21_V_per_m2": -1.95, "asymmetry": 0.2, "Vzz_axis": "along a", "isotope": "139La", "quadrupole_coupling_size_MHz": 9.7, "highest_NQR_line_MHz": 2.07}, "La2": {"Vzz_1e21_V_per_m2": 6.93, "asymmetry": 0.14, "Vzz_axis": "along c (towards a neighbouring Ge)", "isotope": "139La", "quadrupole_coupling_size_MHz": 34.5, "highest_NQR_line_MHz": 7.38}, "La3": {"Vzz_1e21_V_per_m2": -2.21, "asymmetry": 0.22, "Vzz_axis": "along a", "isotope": "139La", "quadrupole_coupling_size_MHz": 11.0, "highest_NQR_line_MHz": 2.34}, "La4": {"Vzz_1e21_V_per_m2": -2.96, "asymmetry": 0.67, "Vzz_axis": "along b", "isotope": "139La", "quadrupole_coupling_size_MHz": 14.8, "highest_NQR_line_MHz": 3.01}, "Zn": {"Vzz_1e21_V_per_m2": 4.26, "asymmetry": 0.67, "isotope": "67Zn", "quadrupole_coupling_size_MHz": 12.6, "highest_NQR_line_MHz": 3.51}, "Ge1": {"Vzz_1e21_V_per_m2": -11.4, "asymmetry": 0.51, "isotope": "73Ge", "quadrupole_coupling_size_MHz": 53.9, "highest_NQR_line_MHz": 8.79}, "Ge2": {"Vzz_1e21_V_per_m2": -3.66, "asymmetry": 0.16, "isotope": "73Ge", "quadrupole_coupling_size_MHz": 17.4, "highest_NQR_line_MHz": 2.89}, "Ge3": {"Vzz_1e21_V_per_m2": -11.9, "asymmetry": 0.45, "isotope": "73Ge", "quadrupole_coupling_size_MHz": 56.2, "highest_NQR_line_MHz": 9.21}}}, "ground_state": {"method": "r²SCAN", "program": "dft", "energy_above_hull_meV_per_atom": 89, "magnetic_order": "ferromagnetic"}, "notes_on_the_results": {"notes": ["At Zn, Ge1, Ge2 and Ge3, a coarser mesh of k-points may change the gradient by up to a quarter, or by 0.04 × 10²¹ V/m² where it is small."]}, "run_times": {"this_property": ["r²SCAN single point with electric field gradients (8 atoms, 1,820 k-points, spin-polarised): 3.4 min on 16 vCPUs (Intel Xeon).", "r²SCAN single point with electric field gradients on a coarser k-mesh as a check (8 atoms, 880 k-points, spin-polarised): 11 min on 4 vCPUs (Intel Xeon).", "Together these used 97 vCPU-minutes."]}}